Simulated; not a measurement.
{"formula": "SrGe4O9", "space_group": "P321", "property": "shifts of the vibrations at Γ with pressure", "method": {"name": "harmonic modes at Γ, from force constants by perturbation theory in r²SCAN, in cells with 2% less and more volume, with the shape and atoms relaxed", "program": "The DFT code, with our own scripts for the modes and their slopes", "known_error": "In our tests on 14 insulators without moments, half of 62 measured slopes, all under 10 cm⁻¹ per GPa, were met within 0.4, and nine in ten within 1.1."}, "notes": ["A Grüneisen parameter is −d ln ν/d ln V, and a slope is that times the frequency over the bulk modulus, both at zero pressure and 0 K.", "Under 50 cm⁻¹ neither a Grüneisen parameter nor a slope counts as a value, since a small error in the forces can change them much.", "In our tests, two codes' Grüneisen parameters differed by up to 0.15 for lines above 170 cm⁻¹, and mostly by up to 0.4 for those from 90 to 150, and none under 90 was compared. For a line near 90 cm⁻¹ that pressure softens fast, they were −5.9 and −4.4.", "Polar modes are taken at their transverse frequencies.", "The remaining notes are on the crystal's structure and ground state.", "The gap in r²SCAN is typically 20 to 30% too narrow, by our tests."], "structure": {"cell": {"a": 11.376, "c": 4.77}, "sites": [["Sr", "3e", 0.3273, 0, 0], ["Ge", "1a", 0, 0, 0], ["Ge", "2d", "1/3", "2/3", 0.1077], ["Ge", "3f", 0.8204, 0, 0.5], ["Ge", "6g", 0.1499, 0.659, 0.6008], ["O", "3f", 0.5111, 0, 0.5], ["O", "6g", 0.0608, 0.1545, 0.237], ["O", "6g", 0.1101, 0.785, 0.7057], ["O", "6g", 0.1799, 0.5776, 0.8787], ["O", "6g", 0.2499, 0.5106, 0.3287]], "relaxed_in": "r²SCAN", "starting_structure": "a measured one from the Crystallography Open Database"}, "values": {"highest_mode_slope_cm-1_per_GPa": 3.3, "highest_mode_gruneisen_parameter": 0.36, "least_gruneisen_parameter_of_modes_from_50_cm-1": -0.8, "modes": [{"frequency_cm-1": 40, "symmetry": "A2", "allowed_in": "infrared", "gruneisen_parameter": null, "slope_cm-1_per_GPa": null, "kinetic_energy_and_motion": "Sr 68%, Ge 20%"}, {"frequency_cm-1": 48, "symmetry": "E", "allowed_in": "Raman and infrared", "gruneisen_parameter": null, "slope_cm-1_per_GPa": null, "kinetic_energy_and_motion": "Sr 89%"}, {"frequency_cm-1": 72, "symmetry": "E", "allowed_in": "Raman and infrared", "gruneisen_parameter": -0.4, "slope_cm-1_per_GPa": -0.3, "kinetic_energy_and_motion": "Ge 57%, O 22%, Sr 21%"}, {"frequency_cm-1": 88, "symmetry": "A1", "allowed_in": "Raman", "gruneisen_parameter": 0.0, "slope_cm-1_per_GPa": 0.0, "kinetic_energy_and_motion": "Ge 58%, O 40%"}, {"frequency_cm-1": 88, "symmetry": "A2", "allowed_in": "infrared", "gruneisen_parameter": 0.6, "slope_cm-1_per_GPa": 0.5, "kinetic_energy_and_motion": "Ge 48%, O 42%"}, {"frequency_cm-1": 92, "symmetry": "E", "allowed_in": "Raman and infrared", "gruneisen_parameter": 1.3, "slope_cm-1_per_GPa": 1.2, "kinetic_energy_and_motion": "Sr 46%, Ge 39%, O 15%"}, {"frequency_cm-1": 99, "symmetry": "A1", "allowed_in": "Raman", "gruneisen_parameter": 1.0, "slope_cm-1_per_GPa": 1.0, "kinetic_energy_and_motion": "Ge 39%, O 34%, Sr 27%"}, {"frequency_cm-1": 106, "symmetry": "A2", "allowed_in": "infrared", "gruneisen_parameter": 2.2, "slope_cm-1_per_GPa": 2.4, "kinetic_energy_and_motion": "Sr 80%"}, {"frequency_cm-1": 106, "symmetry": "E", "allowed_in": "Raman and infrared", "gruneisen_parameter": 1.5, "slope_cm-1_per_GPa": 1.6, "kinetic_energy_and_motion": "O 35%, Ge 34%, Sr 31%"}, {"frequency_cm-1": 120, "symmetry": "E", "allowed_in": "Raman and infrared", "gruneisen_parameter": 3.2, "slope_cm-1_per_GPa": 3.9, "kinetic_energy_and_motion": "Sr 64%, Ge 21%, O 15%"}, {"frequency_cm-1": 124, "symmetry": "A2", "allowed_in": "infrared", "gruneisen_parameter": 1.2, "slope_cm-1_per_GPa": 1.6, "kinetic_energy_and_motion": "Ge 46%, O 39%, Sr 15%"}, {"frequency_cm-1": 132, "symmetry": "A2", "allowed_in": "infrared", "gruneisen_parameter": 1.8, "slope_cm-1_per_GPa": 2.4, "kinetic_energy_and_motion": "O 70%, Ge 27%"}, {"frequency_cm-1": 133, "symmetry": "A1", "allowed_in": "Raman", "gruneisen_parameter": 3.2, "slope_cm-1_per_GPa": 4.3, "kinetic_energy_and_motion": "Sr 63%, O 22%, Ge 16%"}, {"frequency_cm-1": 137, "symmetry": "E", "allowed_in": "Raman and infrared", "gruneisen_parameter": 0.5, "slope_cm-1_per_GPa": 0.6, "kinetic_energy_and_motion": "Ge 57%, O 40%"}, {"frequency_cm-1": 150, "symmetry": "E", "allowed_in": "Raman and infrared", "gruneisen_parameter": 0.6, "slope_cm-1_per_GPa": 0.9, "kinetic_energy_and_motion": "Ge 53%, O 42%"}, {"frequency_cm-1": 157, "symmetry": "E", "allowed_in": "Raman and infrared", "gruneisen_parameter": 0.7, "slope_cm-1_per_GPa": 1.1, "kinetic_energy_and_motion": "O 52%, Ge 38%"}, {"frequency_cm-1": 165, "symmetry": "A2", "allowed_in": "infrared", "gruneisen_parameter": -0.8, "slope_cm-1_per_GPa": -1.4, "kinetic_energy_and_motion": "Ge 78%, O 22%"}, {"frequency_cm-1": 166, "symmetry": "E", "allowed_in": "Raman and infrared", "gruneisen_parameter": 0.5, "slope_cm-1_per_GPa": 0.8, "kinetic_energy_and_motion": "Ge 53%, O 45%"}, {"frequency_cm-1": 169, "symmetry": "A1", "allowed_in": "Raman", "gruneisen_parameter": -0.7, "slope_cm-1_per_GPa": -1.2, "kinetic_energy_and_motion": "O 62%, Ge 38%"}, {"frequency_cm-1": 176, "symmetry": "E", "allowed_in": "Raman and infrared", "gruneisen_parameter": 0.31, "slope_cm-1_per_GPa": 0.6, "kinetic_energy_and_motion": "O 64%, Ge 32%"}, {"frequency_cm-1": 189, "symmetry": "E", "allowed_in": "Raman and infrared", "gruneisen_parameter": 0.38, "slope_cm-1_per_GPa": 0.7, "kinetic_energy_and_motion": "O 50%, Ge 49%"}, {"frequency_cm-1": 196, "symmetry": "A2", "allowed_in": "infrared", "gruneisen_parameter": -0.03, "slope_cm-1_per_GPa": -0.1, "kinetic_energy_and_motion": "O 61%, Ge 35%"}, {"frequency_cm-1": 201, "symmetry": "A1", "allowed_in": "Raman", "gruneisen_parameter": 0.28, "slope_cm-1_per_GPa": 0.6, "kinetic_energy_and_motion": "Ge 57%, O 36%"}, {"frequency_cm-1": 202, "symmetry": "E", "allowed_in": "Raman and infrared", "gruneisen_parameter": 0.49, "slope_cm-1_per_GPa": 1.0, "kinetic_energy_and_motion": "Ge 50%, O 48%"}, {"frequency_cm-1": 214, "symmetry": "A2", "allowed_in": "infrared", "gruneisen_parameter": 0.05, "slope_cm-1_per_GPa": 0.1, "kinetic_energy_and_motion": "O 64%, Ge 36%"}, {"frequency_cm-1": 216, "symmetry": "E", "allowed_in": "Raman and infrared", "gruneisen_parameter": 0.11, "slope_cm-1_per_GPa": 0.2, "kinetic_energy_and_motion": "O 63%, Ge 36%"}, {"frequency_cm-1": 223, "symmetry": "E", "allowed_in": "Raman and infrared", "gruneisen_parameter": 0.31, "slope_cm-1_per_GPa": 0.7, "kinetic_energy_and_motion": "Ge 61%, O 39%"}, {"frequency_cm-1": 247, "symmetry": "E", "allowed_in": "Raman and infrared", "gruneisen_parameter": 0.29, "slope_cm-1_per_GPa": 0.7, "kinetic_energy_and_motion": "O 69%, Ge 30%"}, {"frequency_cm-1": 254, "symmetry": "A2", "allowed_in": "infrared", "gruneisen_parameter": 0.35, "slope_cm-1_per_GPa": 0.9, "kinetic_energy_and_motion": "O 71%, Ge 29%"}, {"frequency_cm-1": 261, "symmetry": "E", "allowed_in": "Raman and infrared", "gruneisen_parameter": 0.58, "slope_cm-1_per_GPa": 1.5, "kinetic_energy_and_motion": "O 54%, Ge 45%"}, {"frequency_cm-1": 266, "symmetry": "A1", "allowed_in": "Raman", "gruneisen_parameter": 0.33, "slope_cm-1_per_GPa": 0.9, "kinetic_energy_and_motion": "O 80%, Ge 20%"}, {"frequency_cm-1": 282, "symmetry": "A1", "allowed_in": "Raman", "gruneisen_parameter": 0.16, "slope_cm-1_per_GPa": 0.5, "kinetic_energy_and_motion": "O 53%, Ge 47%"}, {"frequency_cm-1": 293, "symmetry": "A2", "allowed_in": "infrared", "gruneisen_parameter": 0.62, "slope_cm-1_per_GPa": 1.8, "kinetic_energy_and_motion": "O 71%, Ge 29%"}, {"frequency_cm-1": 301, "symmetry": "E", "allowed_in": "Raman and infrared", "gruneisen_parameter": 0.16, "slope_cm-1_per_GPa": 0.5, "kinetic_energy_and_motion": "O 56%, Ge 44%"}, {"frequency_cm-1": 311, "symmetry": "E", "allowed_in": "Raman and infrared", "gruneisen_parameter": 0.28, "slope_cm-1_per_GPa": 0.9, "kinetic_energy_and_motion": "O 67%, Ge 32%"}, {"frequency_cm-1": 320, "symmetry": "E", "allowed_in": "Raman and infrared", "gruneisen_parameter": 0.25, "slope_cm-1_per_GPa": 0.8, "kinetic_energy_and_motion": "O 54%, Ge 46%"}, {"frequency_cm-1": 340, "symmetry": "A2", "allowed_in": "infrared", "gruneisen_parameter": 0.57, "slope_cm-1_per_GPa": 2.0, "kinetic_energy_and_motion": "Ge 75%, O 24%"}, {"frequency_cm-1": 347, "symmetry": "E", "allowed_in": "Raman and infrared", "gruneisen_parameter": 0.33, "slope_cm-1_per_GPa": 1.2, "kinetic_energy_and_motion": "Ge 54%, O 46%"}, {"frequency_cm-1": 348, "symmetry": "E", "allowed_in": "Raman and infrared", "gruneisen_parameter": 0.27, "slope_cm-1_per_GPa": 0.9, "kinetic_energy_and_motion": "O 61%, Ge 39%"}, {"frequency_cm-1": 352, "symmetry": "A1", "allowed_in": "Raman", "gruneisen_parameter": 0.5, "slope_cm-1_per_GPa": 1.8, "kinetic_energy_and_motion": "Ge 74%, O 26%"}, {"frequency_cm-1": 354, "symmetry": "E", "allowed_in": "Raman and infrared", "gruneisen_parameter": 0.4, "slope_cm-1_per_GPa": 1.4, "kinetic_energy_and_motion": "O 82%, Ge 18%"}, {"frequency_cm-1": 357, "symmetry": "A2", "allowed_in": "infrared", "gruneisen_parameter": 0.45, "slope_cm-1_per_GPa": 1.6, "kinetic_energy_and_motion": "Ge 68%, O 32%"}, {"frequency_cm-1": 373, "symmetry": "A2", "allowed_in": "infrared", "gruneisen_parameter": 0.22, "slope_cm-1_per_GPa": 0.8, "kinetic_energy_and_motion": "O 83%, Ge 16%"}, {"frequency_cm-1": 380, "symmetry": "E", "allowed_in": "Raman and infrared", "gruneisen_parameter": 0.18, "slope_cm-1_per_GPa": 0.7, "kinetic_energy_and_motion": "O 79%, Ge 19%"}, {"frequency_cm-1": 393, "symmetry": "A1", "allowed_in": "Raman", "gruneisen_parameter": 0.48, "slope_cm-1_per_GPa": 1.9, "kinetic_energy_and_motion": "O 78%, Ge 22%"}, {"frequency_cm-1": 423, "symmetry": "A1", "allowed_in": "Raman", "gruneisen_parameter": 0.49, "slope_cm-1_per_GPa": 2.1, "kinetic_energy_and_motion": "O 70%, Ge 30%"}, {"frequency_cm-1": 445, "symmetry": "E", "allowed_in": "Raman and infrared", "gruneisen_parameter": 0.7, "slope_cm-1_per_GPa": 3.1, "kinetic_energy_and_motion": "O 97%; stretches Ge–O"}, {"frequency_cm-1": 486, "symmetry": "E", "allowed_in": "Raman and infrared", "gruneisen_parameter": 1.01, "slope_cm-1_per_GPa": 5.0, "kinetic_energy_and_motion": "O 94%"}, {"frequency_cm-1": 489, "symmetry": "E", "allowed_in": "Raman and infrared", "gruneisen_parameter": 0.89, "slope_cm-1_per_GPa": 4.4, "kinetic_energy_and_motion": "O 94%"}, {"frequency_cm-1": 506, "symmetry": "E", "allowed_in": "Raman and infrared", "gruneisen_parameter": 1.07, "slope_cm-1_per_GPa": 5.5, "kinetic_energy_and_motion": "O 80%, Ge 20%; stretches Ge–O"}, {"frequency_cm-1": 523, "symmetry": "E", "allowed_in": "Raman and infrared", "gruneisen_parameter": 0.9, "slope_cm-1_per_GPa": 4.8, "kinetic_energy_and_motion": "O 86%; stretches Ge–O"}, {"frequency_cm-1": 531, "symmetry": "A1", "allowed_in": "Raman", "gruneisen_parameter": 0.98, "slope_cm-1_per_GPa": 5.3, "kinetic_energy_and_motion": "O 85%, Ge 15%; stretches Ge–O"}, {"frequency_cm-1": 535, "symmetry": "A2", "allowed_in": "infrared", "gruneisen_parameter": 0.92, "slope_cm-1_per_GPa": 5.0, "kinetic_energy_and_motion": "O 87%; stretches Ge–O"}, {"frequency_cm-1": 540, "symmetry": "E", "allowed_in": "Raman and infrared", "gruneisen_parameter": 0.82, "slope_cm-1_per_GPa": 4.5, "kinetic_energy_and_motion": "O 81%, Ge 19%; stretches Ge–O"}, {"frequency_cm-1": 544, "symmetry": "A2", "allowed_in": "infrared", "gruneisen_parameter": 0.74, "slope_cm-1_per_GPa": 4.1, "kinetic_energy_and_motion": "O 79%, Ge 21%"}, {"frequency_cm-1": 547, "symmetry": "A1", "allowed_in": "Raman", "gruneisen_parameter": 0.84, "slope_cm-1_per_GPa": 4.6, "kinetic_energy_and_motion": "O 79%, Ge 21%; stretches Ge–O"}, {"frequency_cm-1": 556, "symmetry": "E", "allowed_in": "Raman and infrared", "gruneisen_parameter": 0.82, "slope_cm-1_per_GPa": 4.6, "kinetic_energy_and_motion": "O 80%, Ge 20%; stretches Ge–O"}, {"frequency_cm-1": 561, "symmetry": "A1", "allowed_in": "Raman", "gruneisen_parameter": 1.0, "slope_cm-1_per_GPa": 5.7, "kinetic_energy_and_motion": "O 96%"}, {"frequency_cm-1": 561, "symmetry": "A2", "allowed_in": "infrared", "gruneisen_parameter": 0.87, "slope_cm-1_per_GPa": 4.9, "kinetic_energy_and_motion": "O 81%, Ge 19%; stretches Ge–O"}, {"frequency_cm-1": 565, "symmetry": "A1", "allowed_in": "Raman", "gruneisen_parameter": 0.96, "slope_cm-1_per_GPa": 5.5, "kinetic_energy_and_motion": "O 96%"}, {"frequency_cm-1": 573, "symmetry": "E", "allowed_in": "Raman and infrared", "gruneisen_parameter": 0.76, "slope_cm-1_per_GPa": 4.4, "kinetic_energy_and_motion": "O 69%, Ge 31%; stretches Ge–O"}, {"frequency_cm-1": 576, "symmetry": "A2", "allowed_in": "infrared", "gruneisen_parameter": 1.07, "slope_cm-1_per_GPa": 6.2, "kinetic_energy_and_motion": "O 86%"}, {"frequency_cm-1": 588, "symmetry": "A1", "allowed_in": "Raman", "gruneisen_parameter": 0.94, "slope_cm-1_per_GPa": 5.6, "kinetic_energy_and_motion": "O 79%, Ge 21%; stretches Ge–O"}, {"frequency_cm-1": 631, "symmetry": "E", "allowed_in": "Raman and infrared", "gruneisen_parameter": 0.76, "slope_cm-1_per_GPa": 4.9, "kinetic_energy_and_motion": "O 78%, Ge 22%; stretches Ge–O"}, {"frequency_cm-1": 695, "symmetry": "E", "allowed_in": "Raman and infrared", "gruneisen_parameter": 0.66, "slope_cm-1_per_GPa": 4.6, "kinetic_energy_and_motion": "O 87%; stretches Ge–O"}, {"frequency_cm-1": 709, "symmetry": "A2", "allowed_in": "infrared", "gruneisen_parameter": 0.61, "slope_cm-1_per_GPa": 4.4, "kinetic_energy_and_motion": "O 81%, Ge 19%; stretches Ge–O"}, {"frequency_cm-1": 726, "symmetry": "E", "allowed_in": "Raman and infrared", "gruneisen_parameter": 0.61, "slope_cm-1_per_GPa": 4.5, "kinetic_energy_and_motion": "O 89%; stretches Ge–O"}, {"frequency_cm-1": 743, "symmetry": "A2", "allowed_in": "infrared", "gruneisen_parameter": 0.69, "slope_cm-1_per_GPa": 5.2, "kinetic_energy_and_motion": "O 86%; stretches Ge–O"}, {"frequency_cm-1": 769, "symmetry": "A1", "allowed_in": "Raman", "gruneisen_parameter": 0.64, "slope_cm-1_per_GPa": 5.0, "kinetic_energy_and_motion": "O 85%; stretches Ge–O"}, {"frequency_cm-1": 772, "symmetry": "E", "allowed_in": "Raman and infrared", "gruneisen_parameter": 0.64, "slope_cm-1_per_GPa": 5.0, "kinetic_energy_and_motion": "O 91%; stretches Ge–O"}, {"frequency_cm-1": 783, "symmetry": "E", "allowed_in": "Raman and infrared", "gruneisen_parameter": 0.68, "slope_cm-1_per_GPa": 5.4, "kinetic_energy_and_motion": "O 86%; stretches Ge–O"}, {"frequency_cm-1": 795, "symmetry": "A1", "allowed_in": "Raman", "gruneisen_parameter": 0.52, "slope_cm-1_per_GPa": 4.2, "kinetic_energy_and_motion": "O 95%; stretches Ge–O"}, {"frequency_cm-1": 804, "symmetry": "E", "allowed_in": "Raman and infrared", "gruneisen_parameter": 0.64, "slope_cm-1_per_GPa": 5.2, "kinetic_energy_and_motion": "O 92%; stretches Ge–O"}, {"frequency_cm-1": 804, "symmetry": "A2", "allowed_in": "infrared", "gruneisen_parameter": 0.6, "slope_cm-1_per_GPa": 4.9, "kinetic_energy_and_motion": "O 89%; stretches Ge–O"}, {"frequency_cm-1": 816, "symmetry": "E", "allowed_in": "Raman and infrared", "gruneisen_parameter": 0.74, "slope_cm-1_per_GPa": 6.1, "kinetic_energy_and_motion": "O 90%; stretches Ge–O"}, {"frequency_cm-1": 834, "symmetry": "E", "allowed_in": "Raman and infrared", "gruneisen_parameter": 0.77, "slope_cm-1_per_GPa": 6.5, "kinetic_energy_and_motion": "O 90%; stretches Ge–O"}, {"frequency_cm-1": 843, "symmetry": "E", "allowed_in": "Raman and infrared", "gruneisen_parameter": 0.54, "slope_cm-1_per_GPa": 4.7, "kinetic_energy_and_motion": "O 91%; stretches Ge–O"}, {"frequency_cm-1": 853, "symmetry": "A1", "allowed_in": "Raman", "gruneisen_parameter": 0.5, "slope_cm-1_per_GPa": 4.3, "kinetic_energy_and_motion": "O 89%; stretches Ge–O"}, {"frequency_cm-1": 855, "symmetry": "A2", "allowed_in": "infrared", "gruneisen_parameter": 0.59, "slope_cm-1_per_GPa": 5.1, "kinetic_energy_and_motion": "O 94%; stretches Ge–O"}, {"frequency_cm-1": 861, "symmetry": "A1", "allowed_in": "Raman", "gruneisen_parameter": 0.6, "slope_cm-1_per_GPa": 5.2, "kinetic_energy_and_motion": "O 96%; stretches Ge–O"}, {"frequency_cm-1": 906, "symmetry": "E", "allowed_in": "Raman and infrared", "gruneisen_parameter": 0.42, "slope_cm-1_per_GPa": 3.8, "kinetic_energy_and_motion": "O 93%; stretches Ge–O"}, {"frequency_cm-1": 919, "symmetry": "A2", "allowed_in": "infrared", "gruneisen_parameter": 0.36, "slope_cm-1_per_GPa": 3.3, "kinetic_energy_and_motion": "O 93%; stretches Ge–O"}], "bulk_modulus_GPa": 99, "percent_change_of_axes_for_1_percent_of_volume": {"a": 0.39, "c": 0.23}}, "ground_state": {"method": "r²SCAN", "program": "dft", "energy_above_hull_meV_per_atom": 0, "magnetic_order": "none"}, "notes_on_the_results": {"notes": ["A separate calculation of its harmonic spectrum, by frozen waves, found no imaginary mode at its own wavevectors."]}, "run_times": {"this_property": ["r²SCAN relaxation in a fixed cell, 5 runs (42 atoms, 96 k-points): from 30 s (1 step) to 67 s (5 steps) on 16 vCPUs (AMD EPYC), summing to 4.6 min.", "r²SCAN DFPT Γ-point phonons with their ground state, 3 runs (42 atoms, 20 k-points): 2.3 to 2.7 min each on 16 vCPUs (AMD EPYC), summing to 7.5 min.", "Together these used 3.2 vCPU-hours."]}}